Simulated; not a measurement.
{"material": "amorphous SiO₂/largely crystalline HfO₂ with an oxide layer of 50% B and 50% Bi", "family": "dipole layers between amorphous silica and largely crystalline hafnia", "design": {"dopant": "Bi", "codopant": "B", "share": 50}, "added_cations_1e14_per_cm2": {"B": 3.63, "Bi": 3.63}, "method": "Learned potentials made this structure. NEP89 quenched the two films, and PET-MAD relaxed them, and then, with every mass set to 25 u, melted the middle of the stack at 5000 K, held it at 3200 K for 4.5 ps, cooled it to 1400 K in 9 ps and then to 100 K, and relaxed it. r²SCAN at 500 eV (PAW, Γ point, dipole correction) then relaxed it for up to 12 steps, towards 0.12 eV/Å. Atoms tagged 0 stayed where the potentials put them, and those tagged 2 moved as one body. The undoped stacks' and crystalline oxides' values were calculated beforehand in the DFT code, with the same PAW files. A threshold shift is the vacuum step of a blank, which is the same stack with a layer of HfO₂, less this stack's.", "check_against_measurements": "This method missed its check: for six elements, differences between mean shifts were 0.32 V off, where 0.25 was allowed and predicting no change gives 0.44. That supports a large change's direction, and not its size. The other quantities are unchecked. No measured shift was compared for B. No measured shift was compared for Bi.", "limits": "There is no silicon channel, gate metal or fixed charge, and the layer was put at the interface by hand. The potentials have no explicit long-range electrostatics. PET-MAD's energies favour large dipoles more than r²SCAN's do, so it probably exaggerates differences between layers. The slab's free faces can set its gap. The melt's height is fixed by an assumed volume for each oxide, which the added thickness mostly repeats.", "note": "This is one small glass. Its step scatters from glass to glass by 0.6 to 1.2 V, depending on the layer, so only the mean of many is a prediction. A state's shares are as the DFT code divides it among the atoms, and another division would give other shares.", "zero_of_the_shifts": "The blank only adds HfO₂ to HfO₂, which should shift nothing, yet its vacuum step lies 0.26 ± 0.05 V from that of the stack with no layer, for an unknown cause. So the zero of these shifts is unsure by about that much, and those from the blank were mostly more negative than the measured ones.", "threshold_shift_of_all_cells_V": {"mean": -0.601, "standard_error": 0.066, "cells": 128, "mean_from_the_stack_with_no_layer": -0.336}, "r2SCAN": {"vacuum_step_hafnia_less_silica_eV": -1.626, "slab_gap_eV": 4.164, "highest_filled_state_shares": {"O": 0.92, "Si": 0.0, "Hf": 0.06, "Bi": 0.02, "B": 0.0}, "lowest_empty_state_shares": {"O": 0.44, "Si": 0.02, "Hf": 0.07, "Bi": 0.45, "B": 0.01}, "threshold_shift_V": 0.336, "largest_force_left_eV_per_angstrom": 0.279, "dopants": {"B": {"effective_coordination_number": 2.96, "oxygen_bond_angstrom": 1.379, "share_of_its_oxygens_on_Si": 0.2, "share_of_its_oxygens_on_Hf": 0.5}, "Bi": {"effective_coordination_number": 3.47, "oxygen_bond_angstrom": 2.183, "share_of_its_oxygens_on_Si": 0.44, "share_of_its_oxygens_on_Hf": 0.62}}, "Si_O_Si_bridges": 43, "oxygens_on_one_Si": 10, "O_O_bonds": 0}, "structure_from_the_learned_potentials": {"cell_angstrom": [10.5, 10.5, 29.0], "elements": "O Si O Si O O O Si Si Si Si O O O O O O O Si O O O O O O O O Si Si O O O Si Si Si Si O O O O O Si O Si Si O O Si O O O Si Si Si O O Si O O O O O O O O O O Si Si O O Si O O O Hf Hf O O O O Hf Hf O O Hf O O O Hf Hf O Hf O O O O O O Hf Hf Hf O Hf Hf O O O O O O O O O Hf Hf Hf O O O O Hf Hf O O O Hf O O Hf O Hf Hf O Hf O O O O Hf O O O O Bi Bi O Bi O O O O B O O O O B O B O Bi B O", "tags": "00011100100010000111001100100010110000110000111000011111110011111011111012211122112222122111112111222211121111111112222122222211112121212212222211111111111111111111", "positions_angstrom": [[5.39, 8.342, 5.74], [2.246, 3.444, 5.823], [2.34, 6.485, 7.807], [3.714, 8.862, 10.847], [8.871, 5.457, 10.348], [4.7, 7.636, 14.654], [1.194, 2.421, 5.106], [0.856, 8.887, 6.322], [7.693, 4.413, 10.001], [4.861, 2.137, 6.438], [2.404, 6.354, 6.178], [0.125, 1.775, 7.431], [9.875, 10.346, 10.203], [1.341, 10.381, 5.884], [5.27, 7.155, 8.055], [6.27, 3.005, 6.45], [5.158, 4.375, 8.298], [2.486, 6.42, 14.087], [4.264, 1.438, 11.596], [3.57, 8.149, 12.309], [3.773, 2.955, 5.531], [7.704, 4.504, 8.334], [6.756, 7.696, 16.453], [2.454, 9.09, 14.495], [3.962, 6.274, 5.81], [1.108, 8.76, 7.919], [2.573, 8.237, 9.877], [6.443, 4.4, 7.303], [5.823, 9.786, 6.353], [7.312, 9.922, 5.764], [7.47, 0.325, 10.397], [1.628, 7.661, 5.583], [3.267, 7.862, 13.876], [7.008, 1.815, 10.712], [0.986, 2.712, 8.411], [5.941, 8.342, 8.911], [6.418, 5.698, 6.31], [5.719, 9.681, 7.982], [3.968, 10.486, 10.895], [1.437, 10.296, 11.709], [4.353, 1.982, 7.989], [0.433, 1.247, 5.927], [5.031, 0.62, 5.88], [8.786, 10.09, 6.317], [0.553, 0.826, 10.83], [5.154, 8.323, 10.309], [1.189, 2.418, 17.966], [1.553, 7.498, 8.821], [9.752, 8.802, 6.054], [9.444, 0.815, 5.465], [1.853, 4.984, 5.488], [2.578, 4.85, 14.508], [10.428, 5.125, 10.141], [6.219, 8.074, 15.015], [3.474, 1.514, 13.007], [3.969, 2.704, 10.503], [0.219, 3.501, 12.763], [5.879, 1.674, 11.882], [0.121, 3.906, 9.058], [8.699, 10.322, 7.932], [7.573, 8.498, 9.331], [6.337, 4.941, 10.721], [7.213, 7.2, 13.971], [0.567, 6.543, 9.664], [1.322, 1.676, 9.649], [2.088, 3.343, 7.422], [2.451, 4.492, 16.107], [8.444, 9.932, 9.468], [4.832, 2.981, 9.132], [6.303, 2.384, 9.387], [8.147, 2.991, 10.798], [5.295, 6.881, 6.453], [5.874, 9.434, 18.221], [7.801, 0.555, 23.89], [7.473, 9.305, 22.077], [4.828, 5.653, 19.799], [7.33, 0.356, 18.449], [0.5, 7.616, 19.823], [10.242, 0.56, 23.839], [4.944, 9.311, 21.881], [2.514, 1.619, 16.054], [4.107, 2.846, 15.793], [1.11, 4.055, 22.366], [2.55, 4.053, 23.892], [4.991, 7.559, 23.839], [8.946, 5.805, 23.466], [9.026, 3.789, 19.376], [7.801, 4.055, 23.894], [2.223, 2.305, 22.078], [10.446, 2.283, 19.768], [7.099, 7.504, 18.447], [8.122, 0.787, 14.023], [7.396, 4.133, 18.26], [6.188, 0.599, 20.275], [2.551, 0.554, 23.892], [4.128, 3.219, 17.732], [6.554, 2.261, 18.307], [0.885, 0.546, 20.283], [7.473, 2.306, 22.078], [3.695, 5.804, 23.467], [3.696, 9.303, 23.466], [6.36, 4.056, 22.367], [0.285, 0.967, 16.299], [9.908, 5.723, 19.605], [10.066, 9.527, 19.754], [2.223, 9.305, 22.077], [3.599, 3.971, 20.017], [5.717, 7.546, 20.097], [3.017, 8.612, 19.343], [0.963, 4.079, 20.162], [0.426, 4.625, 11.597], [6.208, 4.092, 20.198], [8.668, 5.868, 17.667], [4.094, 4.275, 14.251], [4.897, 2.356, 19.656], [1.11, 0.555, 22.366], [8.947, 2.305, 23.467], [10.242, 4.06, 23.836], [10.196, 2.312, 21.882], [5.869, 2.182, 15.446], [7.801, 7.555, 23.891], [1.111, 7.555, 22.364], [8.946, 9.305, 23.466], [2.55, 7.553, 23.89], [10.195, 9.314, 21.88], [10.194, 5.814, 21.88], [4.622, 9.582, 19.782], [8.25, 6.642, 19.899], [8.994, 0.936, 19.514], [2.354, 4.241, 18.375], [2.223, 5.803, 22.077], [7.658, 2.635, 14.623], [6.36, 7.555, 22.366], [3.726, 0.824, 19.46], [6.36, 0.554, 22.365], [6.051, 5.656, 18.195], [7.473, 5.804, 22.08], [10.242, 7.56, 23.836], [3.261, 6.061, 18.558], [3.696, 2.304, 23.468], [4.945, 2.311, 21.883], [4.991, 4.059, 23.838], [4.992, 0.556, 23.838], [4.944, 5.814, 21.882], [1.887, 7.649, 17.968], [1.712, 0.441, 13.715], [8.772, 9.0, 14.206], [5.768, 5.427, 12.7], [0.246, 2.014, 12.008], [9.508, 3.476, 13.826], [8.613, 0.228, 16.873], [0.095, 9.67, 17.801], [1.372, 1.647, 16.797], [1.528, 3.882, 13.715], [8.134, 3.627, 16.363], [9.485, 6.801, 14.73], [6.501, 9.632, 14.611], [9.952, 0.083, 16.983], [6.895, 4.01, 13.486], [7.797, 10.01, 14.276], [8.246, 9.073, 19.108], [9.801, 5.11, 15.991], [8.545, 7.638, 14.3], [0.739, 5.546, 18.0]]}, "structure_after_r2SCAN": {"cell_angstrom": [10.5, 10.5, 29.0], "elements": "O Si O Si O O O Si Si Si Si O O O O O O O Si O O O O O O O O Si Si O O O Si Si Si Si O O O O O Si O Si Si O O Si O O O Si Si Si O O Si O O O O O O O O O O Si Si O O Si O O O Hf Hf O O O O Hf Hf O O Hf O O O Hf Hf O Hf O O O O O O Hf Hf Hf O Hf Hf O O O O O O O O O Hf Hf Hf O O O O Hf Hf O O O Hf O O Hf O Hf Hf O Hf O O O O Hf O O O O Bi Bi O Bi O O O O B O O O O B O B O Bi B O", "tags": "00011100100010000111001100100010110000110000111000011111110011111011111012211122112222122111112111222211121111111112222122222211112121212212222211111111111111111111", "positions_angstrom": [[5.39, 8.342, 5.74], [2.246, 3.444, 5.823], [2.34, 6.485, 7.807], [3.711, 8.974, 10.759], [8.862, 5.454, 10.344], [4.883, 7.761, 14.433], [1.194, 2.421, 5.106], [0.856, 8.887, 6.322], [7.72, 4.378, 9.977], [4.861, 2.137, 6.438], [2.404, 6.354, 6.178], [0.125, 1.775, 7.431], [9.904, 10.295, 10.176], [1.341, 10.381, 5.884], [5.27, 7.155, 8.055], [6.27, 3.005, 6.45], [5.158, 4.375, 8.298], [2.707, 6.415, 13.735], [4.315, 1.477, 11.555], [3.577, 8.407, 12.256], [3.773, 2.955, 5.531], [7.704, 4.504, 8.334], [7.156, 8.219, 15.872], [2.521, 9.002, 14.553], [3.962, 6.274, 5.81], [1.108, 8.76, 7.919], [2.589, 8.241, 9.847], [6.443, 4.4, 7.303], [5.823, 9.786, 6.353], [7.312, 9.922, 5.764], [7.491, 0.298, 10.385], [1.628, 7.661, 5.583], [3.391, 7.911, 13.756], [7.054, 1.797, 10.701], [0.986, 2.712, 8.411], [5.941, 8.342, 8.911], [6.418, 5.698, 6.31], [5.719, 9.681, 7.982], [3.99, 10.591, 10.754], [1.527, 10.251, 11.604], [4.353, 1.982, 7.989], [0.433, 1.247, 5.927], [5.031, 0.62, 5.88], [8.786, 10.09, 6.317], [0.603, 0.768, 10.753], [5.15, 8.368, 10.297], [1.33, 2.84, 17.471], [1.553, 7.498, 8.821], [9.752, 8.802, 6.054], [9.444, 0.815, 5.465], [1.853, 4.984, 5.488], [2.727, 4.845, 14.143], [10.415, 5.157, 10.083], [6.403, 8.337, 14.489], [3.587, 1.474, 13.023], [3.991, 2.758, 10.507], [0.371, 3.472, 12.568], [5.911, 1.7, 11.855], [0.121, 3.906, 9.058], [8.699, 10.322, 7.932], [7.577, 8.474, 9.325], [6.342, 4.867, 10.661], [7.304, 7.337, 13.466], [0.513, 6.588, 9.623], [1.366, 1.645, 9.594], [2.088, 3.343, 7.422], [2.43, 4.571, 15.688], [8.457, 9.902, 9.458], [4.858, 2.978, 9.127], [6.322, 2.356, 9.378], [8.204, 2.964, 10.748], [5.295, 6.881, 6.453], [5.973, 9.935, 17.553], [7.975, 1.09, 23.259], [7.646, 9.84, 21.446], [4.96, 6.238, 19.158], [7.384, 0.905, 17.747], [0.72, 8.206, 19.202], [10.415, 1.095, 23.208], [5.118, 9.846, 21.25], [2.652, 1.649, 15.77], [4.32, 2.743, 15.327], [1.284, 4.59, 21.735], [2.724, 4.589, 23.261], [5.165, 8.094, 23.208], [9.12, 6.34, 22.835], [9.156, 4.384, 18.957], [7.974, 4.59, 23.264], [2.397, 2.84, 21.447], [10.537, 2.809, 19.176], [7.343, 8.024, 17.887], [8.257, 0.959, 13.337], [7.561, 4.655, 17.779], [6.362, 1.088, 19.639], [2.724, 1.089, 23.261], [4.24, 3.472, 17.172], [6.68, 2.82, 17.809], [0.977, 1.052, 19.658], [7.647, 2.841, 21.448], [3.869, 6.339, 22.836], [3.87, 9.838, 22.835], [6.534, 4.591, 21.736], [0.31, 1.659, 15.709], [10.118, 6.268, 19.014], [10.178, 10.054, 19.095], [2.396, 9.84, 21.446], [3.791, 4.509, 19.4], [6.009, 8.064, 19.526], [3.394, 8.716, 18.93], [1.144, 4.589, 19.544], [0.507, 4.662, 11.485], [6.337, 4.665, 19.6], [8.862, 6.309, 17.148], [4.26, 4.264, 13.945], [5.023, 2.836, 19.081], [1.283, 1.09, 21.736], [9.12, 2.84, 22.836], [10.415, 4.595, 23.205], [10.369, 2.847, 21.251], [6.107, 2.061, 15.248], [7.975, 8.09, 23.26], [1.284, 8.09, 21.733], [9.12, 9.84, 22.835], [2.724, 8.088, 23.259], [10.368, 9.849, 21.249], [10.368, 6.349, 21.25], [4.808, 10.046, 19.183], [8.588, 7.392, 19.341], [9.12, 1.52, 18.738], [2.52, 4.654, 17.795], [2.397, 6.339, 21.446], [7.914, 2.641, 14.417], [6.534, 8.09, 21.735], [3.865, 1.256, 18.933], [6.533, 1.089, 21.734], [6.252, 6.211, 17.615], [7.647, 6.339, 21.449], [10.415, 8.095, 23.206], [3.514, 6.435, 17.712], [3.869, 2.839, 22.837], [5.119, 2.846, 21.252], [5.164, 4.594, 23.208], [5.165, 1.092, 23.207], [5.118, 6.349, 21.251], [2.137, 8.095, 17.408], [1.785, 0.35, 13.634], [8.874, 9.149, 13.455], [5.89, 5.482, 12.596], [0.331, 1.966, 11.908], [9.693, 3.563, 13.651], [8.641, 0.886, 16.09], [0.104, 10.272, 17.101], [1.487, 2.04, 16.343], [1.782, 3.794, 13.351], [8.349, 3.961, 16.0], [9.588, 6.94, 14.061], [6.592, 9.809, 13.828], [9.981, 0.718, 16.32], [7.023, 4.061, 13.431], [7.905, 10.175, 13.517], [8.343, 9.716, 18.436], [9.974, 5.391, 15.481], [8.657, 7.793, 13.651], [0.963, 6.102, 17.433]]}, "run_times": ["melt and quench of 2 cells with the learned potential PET-MAD, 64 runs (164 atoms): 2,165 to 8,249 s each on 4 vCPUs (AMD EPYC, Intel Xeon).", "r²SCAN relaxation, 128 runs (164 atoms): 113 to 926 s each on 16 vCPUs (AMD EPYC, Intel Xeon).", "HSE06 single point, 4 runs (164 atoms): 850 to 1,168 s each on 16 vCPUs (Intel Xeon)."]}